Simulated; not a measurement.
{"film": "amorphous Al₂SiO₅", "guest": "Li", "method": "Plane-wave PAW DFT in our DFT code, at Γ, in fixed periodic cells with one added atom of the guest. Many starts were proposed by a learned potential, and r²SCAN found every structure here, with a cutoff of 330 eV, coarse grids and a held total spin. Energies are single points at those structures, with a free spin and the program's search for lower electronic states, in r²SCAN, r²SCAN+rVV10 and PBEsol at 570 eV, and in HSE06 and DD-PBE0 at 510 eV. (The cutoffs are smooth, and the program's warnings quote their upper ends, 10% higher.) Another method may prefer another site, spin or path than r²SCAN's. DD-PBE0 is PBE0 with 1/ε∞ of exact exchange, here 0.39. A full shell with a wide gap was tested for a magnetic state only in r²SCAN. There is no spin–orbit coupling, and no thermal or zero-point term. A cell's highest filled and lowest empty Kohn–Sham levels are given where they lie at the guest, shifted for its images, which can put them outside the gap.", "cells": "The film is modelled by 6 periodic cells, with no surface, which were chosen from 8 for a low energy, a wide gap and few dangling bonds. First the learned potential PET-MAD-S 1.6 quenched them from the melt at a median rate of about 70 K/ps, with springs to keep hot anions from pairing. r²SCAN, in an earlier build of our DFT code, then aged each by keeping whichever of over 100 local disturbances lowered it, and r²SCAN+rVV10 relaxed it to zero stress. This record uses 2 of them.", "check_against_measurements": "We found no measured energy of solution or charge level to check these against. Ten ions' bonds in silica, two silicate glasses and As₂Se₃ were a mean of 3.7% from those in X-ray absorption, and mostly too long, which missed our mark of 3%. The measured ions have compensating charges nearby, which these lack, and six are in a glass of another composition.", "known_errors": "Cells scatter by a median 0.14 eV, and in 10 trials another seed's first search moved the stablest energy by a mean of 0.15 eV (each about 6% of a typical one), and at worst by 0.65 eV. In cells four times as large, 9 energies at charge +1 moved by a mean of 0.02 eV (about 1%), 16 at +2 by 0.10 eV (2%), and 10 at higher charges by 0.25 eV (5%), and at worst by 0.53 eV. About a tenth of charged sites have a potential that is centred away from the guest, and can be further off. VASP's r²SCAN, at the same structures, differed from 21 energies of solution by a mean of 0.04 eV (1.5%). A search twice as hard found a site over 0.1 eV lower for 16 of 81 charges, and ended that much higher for 3. Real films have rarer and deeper sites, and other defects, than a few small cells do, and their density may differ.", "film_alone": {"atoms_in_a_cell": {"Al": 28, "O": 70, "Si": 14}, "density_g_per_cm3": 2.85, "r²SCAN_permittivity_at_Γ_as_a_median_of_three_cells": {"static": 6.53, "optical": 2.55}, "gap_at_Γ_eV": {"r²SCAN": 4.64, "r²SCAN+rVV10": 4.55, "PBEsol": 3.92, "HSE06": 5.75, "DD-PBE0": 7.94}}, "definitions": "An energy of solution is that of moving one atom from its own crystal (bcc Li, relaxed in each semilocal method on a dense mesh), or from the vacuum, to the lowest site found in a cell. Any electrons go to or from the middle of that method's gap. A real contact sets another Fermi level, and each eV higher adds the charge × 1 eV, so a negative energy needn't mean that the metal dissolves. A charge is the whole cell's, and needn't be the guest's oxidation state. Its images are corrected by Kumagai and Oba's scheme. Charges from 0 to +1 were tried. A learned potential relaxed over 100 starts in a cell, in its voids and its bonds, and at each charge r²SCAN relaxed the lowest few and some others. The guest replaces no atom, so a slow reaction with the film could end lower. A charge has values only if r²SCAN leaves no loose electron, hole or spin in the film in at least half of the cells, though the film's own bonds may take up or give a pair of electrons. A level under 0 or over the gap lies in a band. Two of the film's atoms count as bonded up to 0.33 Å over their covalent radii's sum, unless both are Si, Ge, B or P and they share two or more N, O or C neighbours. A bond is listed as broken or made only if their distance also changes by over 0.5 Å, and a metal's contacts with metals, Si or Ge aren't listed.", "references'_moments_μB": {"the_free_atom": 1.0}, "methods_agree_on": {"the_stablest_charge": true, "the_sign_from_its_crystal": true, "the_sign_from_the_free_atom": true}, "doubts": ["Some of these results are doubtful; see the notes after them."], "notes_on_the_results": {"doubts": ["At charge 0 in cell 2, in r²SCAN, r²SCAN+rVV10, PBEsol, HSE06 and DD-PBE0, an electron lies in the film, away from the guest.", "At charge 0 in cell 2, the program questions the state or energy in HSE06 and DD-PBE0 (gap_may_close)."]}, "run_times": ["the guest's starting places, by geometry alone, 2 runs: 7 to 8 s each on 4 vCPUs (Intel Xeon).", "relaxations with a learned potential, and not DFT, 8 runs (113 atoms): 7 to 24 s each on one shared H100.", "relaxations at each charge, in r²SCAN at the searches' cutoff, in our DFT code, 2 runs (113 atoms): 404 to 735 s each on 8 vCPUs (AMD EPYC).", "single points in r²SCAN, then r²SCAN+rVV10, then PBEsol, with the search for lower states, in our DFT code, 6 runs (112 to 113 atoms): 40 to 113 s each on 8 vCPUs (AMD EPYC, Intel Xeon).", "single points in HSE06, then DD-PBE0, with the search for lower states, in our DFT code, 2 runs (112 atoms): 13 to 15 s each on one H200.", "single points in HSE06, then DD-PBE0, with the search for lower states, in our DFT code, 3 runs (113 atoms): 14 to 22 s each on one H100.", "single points in HSE06, then DD-PBE0, with the search for lower states, in our DFT code (113 atoms): 106 s on 16 vCPUs (AMD EPYC).", "relaxations of the film with the guest taken out, in r²SCAN at the searches' cutoff, in our DFT code, 2 runs (112 atoms): 86 to 417 s each on 4 vCPUs (AMD EPYC, Intel Xeon).", "relaxations at each charge, in r²SCAN at the searches' cutoff, in our DFT code (113 atoms): 137 s on 4 vCPUs (Intel Xeon).", "the free atom in r²SCAN, in our DFT code (1 atoms): 29 s on 8 vCPUs (AMD EPYC).", "the free atom in r²SCAN+rVV10, in our DFT code (1 atoms): 35 s on 8 vCPUs (AMD EPYC).", "the free atom in PBEsol, in our DFT code (1 atoms): 17 s on 8 vCPUs (AMD EPYC).", "the free atom in HSE06, in our DFT code (1 atoms): 22 s on 8 vCPUs (AMD EPYC).", "the free atom in DD-PBE0, in our DFT code (1 atoms): 51 s on 8 vCPUs (AMD EPYC).", "the guest's own crystal, relaxed in r²SCAN, in our DFT code (1 atoms): 8 s on 8 vCPUs (AMD EPYC).", "the guest's own crystal, relaxed in r²SCAN+rVV10, in our DFT code (1 atoms): 10 s on 8 vCPUs (AMD EPYC).", "the guest's own crystal, relaxed in PBEsol, in our DFT code (1 atoms): 7 s on 8 vCPUs (AMD EPYC)."]}